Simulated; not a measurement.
{"formula": "WSeS", "space_group": "P-3m1", "property": "point defect", "of": {"defect": "F on Se's site"}, "method": {"name": "r²SCAN+rVV10 supercell at one k-point, searched from several starting structures in PBEsol, corrected for its size, and set against HSE06's band edges", "program": "VASP 6.6.1, with our DFT code for the band edges and the permittivity, and pydefect 0.10.1 for the correction", "known_error": "Twenty donors' levels were 0.15 eV from measured ones on average, but the seven deeper than 0.1 eV were 0.4 off and the worst 1.4; formation energies were 0.5 eV off for Schottky and Frenkel pairs, nearly all in halides, and a like calculation of neutral oxygen vacancies was 0.8 eV off."}, "notes": ["Charges from +1 to −1 were calculated, in a supercell of 54 atoms whose images lie 9.7 Å apart. There, at one mean-value k-point, away from Γ, VASP relaxed eight defect structures with PBEsol, and then, with r²SCAN+rVV10, the best at each charge that the defect held. A relaxation stops, often at its first step in the second functional, once it is predicted to gain under 4 meV more in the first or 8 meV in the second, and that gain is counted. One that runs out of steps may have up to 50 meV left. The size correction (after Kumagai and Oba) uses a static permittivity of 5.9 to 14.1 by axis.", "F₂ is taken as no richer than at 1000 K and 1 bar, and all else is at 0 K."], "caution": "Some of these results are doubtful; see the notes after them.", "structure": {"cell": {"a": 3.234, "c": 12.83}, "sites": [["W", "2d", "1/3", "2/3", 0.2402], ["Se", "2d", "1/3", "2/3", 0.6274], ["S", "2d", "1/3", "2/3", 0.879]], "relaxed_in": "r²SCAN+rVV10", "starting_structure": "a calculated one from the Materials Project"}, "values": {"host_band_gap_eV": 1.39, "stable_charges": [1, 0, -1], "transition_levels": [{"charges": "+1/0", "above_valence_band_eV": 0.54, "below_conduction_band_eV": 0.85}, {"charges": "0/-1", "above_valence_band_eV": 1.29, "below_conduction_band_eV": 0.1}], "formation_energy_with_fermi_level_at_valence_band_top_eV": {"+1": 1.24, "0": 1.78, "-1": 3.06}, "formation_energy_with_fermi_level_in_mid_gap_eV": 1.78, "growth_for_these_energies": {"favours_the_defect": "most", "chemical_potentials_from_elements_at_0_K_eV": {"F": -3.39, "Se": -0.92}, "in_equilibrium_with": ["the phases into which the crystal would decompose, in its place", "elemental W", "solid WS₂ from the Materials Project", "solid WF₆ from the Materials Project"]}, "unpaired_electrons": {"+1": 0, "0": 1, "-1": 0}, "capture_of_a_carrier": {"charge_before": 1, "captures": "electron", "zero_phonon_line_eV": 0.85, "relaxation_energy_eV": 0.38, "mean_phonon_energy_meV": 24, "huang_rhys_factor": 15.6, "classical_barrier_to_nonradiative_capture_eV": 0.15, "emission_peak_if_radiative_eV": 0.47, "emission_width_at_300_K_eV": 0.34}}, "ground_state": {"method": "r²SCAN+rVV10", "program": "our DFT code", "energy_above_hull_meV_per_atom": 11, "magnetic_order": "none"}, "notes_on_the_results": {"notes": ["Aligned by the mean electrostatic potential, HSE06's valence-band top lies 0.21 eV below r²SCAN+rVV10's, and its conduction-band bottom 0.19 eV above r²SCAN+rVV10's, whose gap is 0.99 eV with the supercell's settings. These values leave out spin–orbit coupling, which narrows the ground state's gap by 0.05 eV. Unless it is said below, a deep level stays put while those edges move, so its depth changes by that edge's shift.", "At a charge of +1, it has 3 W at 2.22 Å, where Se had 3 W at 2.52 Å, and lies 0.5 Å off the site. At a charge of 0, with one unpaired electron and 72% of the atoms' spin on one W, it has 2 W at 2.15 Å, where Se had 3 W at 2.52 Å (of which 1 W is now 2.74 Å away), and lies 0.5 Å off the site. At a charge of −1, it has 2 W at 2.17 to 2.22 Å, where Se had 3 W at 2.52 Å (of which 1 W is now 2.96 Å away), and lies 0.5 Å off the site.", "These energies put the crystal 11 meV per atom above its competing phases of other formulas, which is within the functional's error, so it is taken as level with them, which narrows the chemical potentials' range or fixes them.", "At a charge of +1 the defect can capture an electron from the conduction-band bottom, which frees 0.85 eV. The atoms then move, by 3.1 amu^½ Å in mass-weighted distance, and give 0.38 eV to phonons, so the emission peaks at 0.47 eV. By the forces that set off that motion, the phonons' mean energy is 24 meV, and so the Huang–Rhys factor is 16. That makes the band 0.23 eV wide at half its height in the cold, and 0.34 eV at 300 K. The two states' parabolas cross 0.15 eV up, which is the classical barrier to capture without light. Any error in HSE06's gap passes into these energies. Stiff modes rule the phonons' mean energy, so the Huang–Rhys factor is a lower bound. In our tests in GaN, this method's emission peaks were 0.15 to 0.9 eV too low.", "The level (0/−1) lies inside r²SCAN's own conduction band, and would leave the gap if it moved with that edge to HSE06's. The level (0/−1) lies so near the conduction-band bottom that the charge −1 may not be stable. Only the nearest neighbours are listed, so longer bonds may be left out.", "The remaining notes are on the crystal's structure and ground state.", "Only estimates put some other structures of this formula higher, so one may still be lower. They rest on stored DFT results in VASP's r²SCAN+rVV10, shifted by a fit to the scale of our DFT code's r²SCAN+rVV10. Only the shift depends on structures that a learned potential relaxed.", "At its size, the gap in r²SCAN+rVV10 is typically 20 to 40% too narrow, by our tests, and can be under half the real one."]}, "run_times": {"this_property": ["Our DFT code, r²SCAN single point, 2 runs (6 atoms): 6 s (98 k-points) and 8 s (432 k-points) on 4 vCPUs (AMD EPYC).", "Our DFT code, r²SCAN single point with band energies, 4 runs (6 atoms): from 5 s (225 k-points, bands at 4 k-points) to 11 s (98 k-points, bands at 96 k-points) on 4 vCPUs (AMD EPYC), summing to 30 s.", "Our DFT code, HSE06 single point with band energies (6 atoms, 225 k-points, bands at 4 k-points): 71 s on 16 vCPUs (Intel Xeon).", "Our DFT code, r²SCAN DFPT Γ-point phonons, permittivity and Born charges with their ground state (6 atoms, 225 k-points, further k-points of its own for the field's response): 32 s on 4 vCPUs (AMD EPYC 9R45).", "pydefect, finite-size charge corrections, 8 runs: 2 to 3 s each on 4 vCPUs (AMD EPYC), summing to 18 s.", "Its runs, timed or not, include those on the perfect crystal, and any on an element, but not those behind its hull of competing phases."]}}